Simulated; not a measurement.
{"formula": "Ca2Pd4Ga3Ge", "space_group": "P-4m2", "property": "optical response and colour of a metal", "method": {"name": "r²SCAN", "program": "dft", "known_error": "In our tests on 21 metals, its reflectance near 633 nm missed the measured one by 4 percentage points in the median, but by 19 to 28 in copper, TiN and AuAl₂, and in an earlier test by 38 in VN."}, "notes": ["The spectrum is that of independent particles, without local fields or spin–orbit coupling. The free electrons' damping isn't calculated, but taken as 0.1 eV. The transitions between bands are smeared by 0.1 eV, and their lifetimes, which would smooth peaks and dips, are left out.", "A reflectance is a flat surface's at normal incidence, and the colour is that of its mirror reflection in daylight. They and ε are means over polarisations. The film is free-standing and has that mean ε, and the sunlight is AM1.5G. The sphere is far smaller than the wavelength, and a value for a range is a mean over photon energy.", "The lowest plasmon is taken as the first energy at which ε₁ rises through zero with an ε₂ under 2, or under 5 if that zero is sharp. The strongest peak of energy loss can lie far higher. Over 8 eV ε₁ often grazes zero, so the plasmon can be many eV wide, and another zero could have counted. Its energy hasn't been tested against measurement."], "structure": {"cell": {"a": 4.254, "c": 10.377}, "sites": [["Ca", "2g", 0, 0.5, 0.2538], ["Pd", "1a", 0, 0, 0], ["Pd", "1b", 0.5, 0.5, 0], ["Pd", "2g", 0, 0.5, 0.6327], ["Ga", "1c", 0.5, 0.5, 0.5], ["Ga", "2g", 0, 0.5, 0.8714], ["Ge", "1d", 0, 0, 0.5]], "relaxed_in": "r²SCAN", "starting_structure": "a calculated one from the Alexandria database"}, "values": {"unscreened_plasma_energy_of_free_electrons_eV": 4.66, "least_unscreened_plasma_energy_over_polarisations_eV": 3.81, "polarisation_of_plasmon_and_onset": "across c", "lowest_plasmon_eV": 12.88, "interband_onset_eV": null, "reflectance_percent": {"450 nm": 58, "550 nm": 72, "633 nm": 76, "650 nm": 76}, "permittivity_at_633_nm": {"ε1": -15, "ε2": 12}, "interband_ε2": {"0.5 eV": 86, "0.75 eV": 60, "1 eV": 40, "1.25 eV": 34, "1.5 eV": 23, "2 eV": 11, "3 eV": 5.0, "5 eV": 6.2}, "plasmonic_quality_−ε1/ε2_at_633_nm": 1.3, "colour_CIELAB": {"L*": 88, "a*": -1, "b*": 11, "C*": 11}, "sunlight_absorbed_by_an_opaque_piece_percent": 28, "daylight_through_a_10_nm_film_percent": 38, "width_of_hyperbolic_range_eV": 0.0, "absorption_of_a_small_sphere_in_water_um2_per_um3": {"400 to 700 nm": 32, "700 to 1350 nm": 3.5}, "mean_interband_ε2_from_800_to_2500_nm": 45}, "ground_state": {"method": "r²SCAN", "program": "dft", "energy_above_hull_meV_per_atom": 44, "magnetic_order": "none"}, "notes_on_the_results": {"notes": ["The free electrons' plasma energy is 4.66 eV (5.0 across c and 3.8 along c). The plasmon is given for light polarised across c, where the crystal conducts best. That polarisation's ε₁ first rises through zero at 4.13 eV, but with an ε₂ of 4.1 that is too damped to count as a plasmon. With such a loss a zero counts only if its width is under a fifth of its energy, and this one's width is 1.92 eV. The lowest zero that is sharp, or has little loss, is the plasmon at 12.88 eV.", "Up to 8 eV, the mean ε₂ of the transitions between bands has a local peak of 6.2 at 5.0 eV. For light polarised across c, the ε₂ of the transitions between bands is already over 1 at 0.3 eV, the lowest energy that is looked at, so no onset is given. A clear window, in which it stays under 1 just above the plasmon, is looked for only where the plasmon lies under 5 eV.", "Between 0.5 and 5 eV, a small sphere of it in water absorbs with its most prominent peak at 3.10 eV, where its cross-section for each volume is 66 μm² per μm³ and ε is −1.9 + 3.9i for the polarisation that absorbs most. The sphere's plasmon needs ε₁ near −3.5 and a small ε₂.", "From 3.39 eV to 4.12 eV, ε₁ is negative for one polarisation and positive for another, and that is the widest of several such stretches. But to count as hyperbolic it has to be larger in size than ε₂ in both, and no such range is 0.05 eV wide. Within that stretch it comes nearest at 3.84 eV, where ε is −0.91 + 4.5i across c and 0.83 + 5.9i along c."]}, "run_times": {"this_property": ["r²SCAN single point with independent-particle optics (10 atoms, 294 k-points, 147-point k-mesh for the optics, 163 bands, k·p interpolation between the k-points): 99 s on 4 vCPUs (AMD EPYC)."]}}